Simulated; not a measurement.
{"formula": "Nb4GaB", "space_group": "P4/mcc", "property": "electric field gradients and quadrupole couplings", "method": {"name": "r²SCAN", "program": "dft", "known_error": "In our tests on 74 crystals, 83 quadrupole couplings of various elements lay typically 10% from the measured ones, and within 25% four times in five, though small ones can be far off."}, "notes": ["The gradients are for atoms at rest. Vzz is the tensor's principal value of largest size. A coupling is the size of eQVzz/h, for the isotope's tabulated quadrupole moment Q (Stone, IAEA, INDC(NDS)-0833, 2021)."], "caution": "Some of these results are doubtful; see the notes after them.", "values": {"sites": {"Nb": {"Vzz_1e21_V_per_m2": 4.3, "asymmetry": 0.63, "isotope": "93Nb", "quadrupole_coupling_size_MHz": 33.2, "highest_NQR_line_MHz": 5.36}, "Ga": {"Vzz_1e21_V_per_m2": 5.8, "asymmetry": 0.0, "Vzz_axis": "along c (towards a neighbouring Ga)", "isotope": "69Ga", "quadrupole_coupling_size_MHz": 24.0, "highest_NQR_line_MHz": 12.0}, "B": {"Vzz_1e21_V_per_m2": 1.22, "asymmetry": 0.0, "isotope": "11B", "quadrupole_coupling_size_MHz": 1.19, "highest_NQR_line_MHz": 0.596}}}, "structure": {"cell": {"a": 6.044, "c": 5.054}, "sites": [["Nb", "8m", 0.1835, 0.3606, 0], ["Ga", "2a", 0, 0, 0.25], ["B", "2c", 0.5, 0.5, 0.25]], "relaxed_in": "r²SCAN", "starting_structure": "a calculated one from the Alexandria database"}, "ground_state": {"method": "r²SCAN", "program": "dft", "energy_above_hull_meV_per_atom": 22, "magnetic_order": "none"}, "notes_on_the_results": {"notes": ["By Löwdin's projections, Ga's p orbital along the axis of Vzz holds 0.72 electrons, and the two across it 0.91 each on average. These counts move charge from anions to cations, so they compare only between sites with like neighbours, and to about 0.03 electron. In our tests an imbalance of under 0.2 electron followed the gradient poorly.", "At Nb and B, a coarser mesh of k-points may change the gradient by up to a quarter, or by 0.04 × 10²¹ V/m² where it is small."]}, "run_times": {"this_property": ["r²SCAN single point with electric field gradients (12 atoms, 1,008 k-points): 8 s on 16 vCPUs (AMD EPYC).", "r²SCAN single point with electric field gradients (12 atoms, 448 k-points): 11 s on 4 vCPUs (AMD EPYC).", "r²SCAN single point (12 atoms, 448 k-points): 20 s on 4 vCPUs (AMD EPYC).", "Together these used 4.2 vCPU-minutes."]}}